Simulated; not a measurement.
{"formula": "BiCu2GaSe4", "space_group": "I-42m", "property": "orbital make-up of the electronic states", "method": {"name": "r²SCAN+rVV10, with Löwdin's projections of the states", "program": "our DFT code", "known_error": "In our tests on 61 crystals, our DFT code and VASP agreed within 0.05 eV on a centre and 1 point on a share nine times in ten, but another choice of orbitals often changes a share by 10 to 60% of itself, and typically moves a centre by 0.1 eV, or by 0.3 for an early metal's d and 0.7 for a metal's p."}, "notes": ["Our DFT code projects the states on free atoms' orbitals, made orthogonal by Löwdin's method, and our own script averages over energy, so counts and shares are approximate.", "A shell's centre is the mean energy of the middle 80% of its filled states, over all its element's atoms, and its marks are the means around their 10% and 90% points. Its count includes its share of the bonds, so a formally empty shell has one too.", "Energies are from the valence-band top, and states are counted down to −12 eV, or −17 for Bi 6s, Bi 6p, Ga 4s, Ga 4p and Se 4p. A shell may have gaps between its marks, so its centre is a mean and needn't be a level. Weight in a distant band can pull a mark far out, and the centre too.", "The shares of the highest filled and the lowest empty state are means over any states that are degenerate with them. Those within 0.3 eV can differ, since a flatter band nearby can outweigh that state.", "The rest of the states lies in shells that aren't named, such as most elements' outer s, or in no orbital, as between the atoms. Most metals' empty p shells aren't projected on, so their neighbours' counts and shares take in part of that weight.", "These states are calculated without spin–orbit coupling, which would split Bi 6p and Se 4p, and could mix or swap the make-up of the band edges.", "The remaining notes are on the crystal's structure and ground state.", "The ground state's two gaps alone don't show whether spin–orbit coupling has inverted the bands.", "r²SCAN+rVV10 puts Cu's and Ag's filled d levels too high, so such a compound's gap is typically 0.6 to 1.1 eV too narrow, and can close.", "With spin–orbit coupling a gap in r²SCAN+rVV10 is usually too narrow, unless the bands are inverted, so it needn't be nearer the real one than the gap without."], "structure": {"cell": {"a": 5.908, "c": 11.109}, "sites": [["Bi", "2a", 0, 0, 0], ["Cu", "4d", 0, 0.5, 0.25], ["Ga", "2b", 0, 0, 0.5], ["Se", "8i", 0.2191, 0.2191, 0.3574]], "relaxed_in": "r²SCAN+rVV10", "starting_structure": "a calculated one from the Alexandria database"}, "values": {"filled_shells": {"Bi 6s": {"electrons_per_atom": 2.0, "centre_eV": -11.02, "lower_mark_eV": -14.3, "upper_mark_eV": -4.7}, "Bi 6p": {"electrons_per_atom": 2.3, "centre_eV": null, "lower_mark_eV": null, "upper_mark_eV": -1.4}, "Cu 3d": {"electrons_per_atom": 9.8, "centre_eV": -1.89, "lower_mark_eV": -3.6, "upper_mark_eV": -0.8}, "Ga 4s": {"electrons_per_atom": 1.1, "centre_eV": -8.04, "lower_mark_eV": -14.4, "upper_mark_eV": -4.0}, "Ga 4p": {"electrons_per_atom": 1.8, "centre_eV": null, "lower_mark_eV": null, "upper_mark_eV": -1.7}, "Se 4p": {"electrons_per_atom": 4.6, "centre_eV": -3.6, "lower_mark_eV": -5.9, "upper_mark_eV": -0.8}}, "shares_within_0.3_eV_of_the_valence_band_top_percent": {"Se 4p": 55, "Cu 3d": 36, "Bi 6s": 4, "Bi 6p": 2, "Ga 4p": 1, "the rest": 3}, "shares_within_0.3_eV_of_the_conduction_band_bottom_percent": {"Bi 6p": 57, "Ga 4p": 15, "Se 4p": 11, "Cu 3d": 2, "Ga 4s": 1, "the rest": 14}, "shares_of_the_highest_filled_state_percent": {"Se 4p": 69, "Cu 3d": 22, "Bi 6s": 7, "Bi 6p": 1, "the rest": 1}, "shares_of_the_lowest_empty_state_percent": {"Bi 6p": 61, "Ga 4p": 18, "Se 4p": 6, "the rest": 14}}, "ground_state": {"method": "r²SCAN+rVV10", "program": "our DFT code", "energy_above_hull_meV_per_atom": 89, "magnetic_order": "none"}, "notes_on_the_results": {"notes": ["Part of Bi 6p lies far down, among the s bands, which pull its lower mark down to −9.8 eV, and can pull its centre too, which comes out at −4.01 eV, so neither is given as a value.", "Part of Ga 4p lies far down, among the s bands, which pull its lower mark down to −13.9 eV, and can pull its centre too, which comes out at −6.57 eV, so neither is given as a value."]}, "run_times": {"this_property": ["Our DFT code, r²SCAN+rVV10 single point with density of states (8 atoms, 6×6×6 k-mesh, 11×11×11 k-mesh for the density of states): 26 s on 16 vCPUs (AMD EPYC)."]}}